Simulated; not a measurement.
{"formula": "ErCoGe2", "space_group": "Cmcm", "property": "optical response and colour of a metal", "method": {"name": "r²SCAN", "program": "our DFT code", "known_error": "In our tests on 21 metals, its reflectance near 633 nm missed the measured one by 4 percentage points in the median, but by 19 to 28 in copper, TiN and AuAl₂, and in an earlier test by 38 in VN."}, "notes": ["The spectrum is that of independent particles, without local fields or spin–orbit coupling. The free electrons' damping isn't calculated, but taken as 0.1 eV. The transitions between bands are smeared by 0.1 eV, and their lifetimes, which would smooth peaks and dips, are left out.", "A reflectance is a flat surface's at normal incidence, and the colour is that of its mirror reflection in daylight. They and ε are means over polarisations. The film is free-standing and has that mean ε, and the sunlight is AM1.5G. The sphere is far smaller than the wavelength, and a value for a range is a mean over photon energy. The dip is the lowest clear local minimum from 390 to 750 nm, and its place is only rough.", "The 4f electrons of Er are held in the core, so every transition from or to them is missing.", "The lowest plasmon is taken as the first energy at which ε₁ rises through zero with an ε₂ under 2, or under 5 if that zero is sharp. The strongest peak of energy loss can lie far higher. Over 8 eV ε₁ often grazes zero, so the plasmon can be many eV wide, and another zero could have counted. Its energy hasn't been tested against measurement.", "The remaining notes are on the crystal's structure and ground state.", "A real form can lie above another if it is made at high pressure or temperature. DFT can also misrank two forms, as r²SCAN puts rutile above anatase, and hcp Co above bcc.", "Er is calculated as trivalent, with its 4f electrons held in the core, so their moment and levels are left out. Its PAW file is pslibrary's, regenerated with an added f projector that was set by agreement with VASP.", "r²SCAN puts the magnetic metals Cr, Fe and Co too low in energy beside many of their compounds, so one that has been made can seem unstable, most of all where that element is among its competing phases."], "values": {"unscreened_plasma_energy_of_free_electrons_eV": 4.76, "least_unscreened_plasma_energy_over_polarisations_eV": 2.77, "polarisation_of_plasmon_and_onset": "along c", "lowest_plasmon_eV": 16.92, "interband_onset_eV": null, "reflectance_percent": {"450 nm": 41, "550 nm": 38, "633 nm": 42, "650 nm": 44}, "permittivity_at_633_nm": {"ε1": 2.2, "ε2": 11}, "dip_in_reflectance": {"wavelength_nm": 520, "reflectance_percent": 37}, "interband_ε2": {"0.5 eV": 41, "0.75 eV": 28, "1 eV": 20, "1.25 eV": 16, "1.5 eV": 16, "2 eV": 11, "3 eV": 13, "5 eV": 11}, "colour_CIELAB": {"L*": 69, "a*": 5, "b*": -2, "C*": 5}, "sunlight_absorbed_by_an_opaque_piece_percent": 47, "daylight_through_a_10_nm_film_percent": 37, "width_of_hyperbolic_range_eV": 0.0, "absorption_of_a_small_sphere_in_water_um2_per_um3": {"400 to 700 nm": 15, "700 to 1350 nm": 8.1}, "mean_interband_ε2_from_800_to_2500_nm": 23}, "structure": {"cell": {"a": 4.078, "b": 16.43, "c": 4.095}, "sites": [["Er", "4c", 0, 0.1105, 0.25], ["Co", "4c", 0, 0.32, 0.25], ["Ge", "4c", 0, 0.4556, 0.25], ["Ge", "4c", 0, 0.7493, 0.25]], "relaxed_in": "r²SCAN", "starting_structure": "a calculated one from the Materials Project"}, "ground_state": {"method": "r²SCAN", "program": "our DFT code", "energy_above_hull_meV_per_atom": 25, "magnetic_order_without_4f_moments": "none"}, "notes_on_the_results": {"notes": ["The free electrons' plasma energy is 4.76 eV (5.1 along a, 2.8 along b and 5.9 along c). The plasmon is given for light polarised along c, where the crystal conducts best. That polarisation's ε₁ first rises through zero at 2.14 eV, but with an ε₂ of 9.0 that is too damped to count as a plasmon. The lowest zero that is sharp, or has little loss, is the plasmon at 16.92 eV.", "Up to 8 eV, the mean ε₂ of the transitions between bands has a local peak of 15 at 3.4 eV. For light polarised along c, the ε₂ of the transitions between bands is already over 1 at 0.3 eV, the lowest energy that is looked at, so no onset is given. A clear window, in which it stays under 1 just above the plasmon, is looked for only where the plasmon lies under 5 eV.", "At 633 nm, by axis, ε is 1.7 + 8.4i along a, 6.9 + 16i along b and −2.1 + 10i along c. Depending on the polarisation, it reflects 36% along a, 45% along b and 47% along c, a contrast of 11 points.", "Between 0.5 and 5 eV, a small sphere of it in water absorbs with its most prominent peak at 2.08 eV, where its cross-section for each volume is 16 μm² per μm³ and ε is −0.74 + 9.4i for the polarisation that absorbs most. By 5 eV that cross-section has risen further, to 42. The sphere's plasmon needs ε₁ near −3.5 and a small ε₂.", "From 3.49 eV to 4.93 eV, ε₁ is negative for one polarisation and positive for another, and that is the widest of several such stretches. But to count as hyperbolic it has to be larger in size than ε₂ in both, and no such range is 0.05 eV wide. Within that stretch it comes nearest at 4.20 eV, where ε is 3.9 + 12i along a, −2.1 + 11i along b and 0.61 + 12i along c.", "The remaining notes are on the crystal's structure and ground state.", "Another structure of this formula, one built by analogy in space group Immm, lies 16 meV per atom below the crystal."]}, "run_times": {"this_property": ["Our DFT code, r²SCAN single point with independent-particle optics (8 atoms, 540 k-points, 61 empty bands): 43 min on 4 vCPUs (AMD EPYC)."]}}